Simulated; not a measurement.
{"formula": "Ca4LaO(BO3)3", "space_group": "Cm", "property": "Seebeck coefficient against doping and temperature", "of": {"carriers": "holes"}, "method": {"name": "Boltzmann equation at a constant relaxation time, on r²SCAN's bands with spin–orbit coupling", "program": "The DFT code and BoltzTraP2 26.3.1", "known_error": "In our only tests with gaps over 1 eV in r²SCAN, on three oxides and TiCoSb, whose gaps reach 2.2 eV, it fell short of all 14 measured coefficients, typically by a third. Our checks add no k-points between the lines that a note describes, so a value can occasionally be off by several times what they show, above all where many bands cross near an edge, as in a supercell."}, "notes": ["Each mass is that of one parabolic band with as many holes and the same conductivity or Seebeck coefficient.", "The values without an axis are for grains of all orientations side by side. In so low a symmetry the axes are the conductivity's principal ones, which are found anew at each doping and temperature.", "While one sign of carrier conducts, the coefficient depends on how the relaxation time changes with energy, and not on its length. The second set of values has scattering in proportion to the density of states, which in doped crystals missed measurements by more, nearly always falling short, and sometimes had the wrong sign.", "The highest power factor is sought among the dopings of 10¹⁷ to 10²¹ per cm³ that give the coefficient the carriers' own sign, and leave the Fermi level within 0.5 eV of the gap.", "Doping only moves the Fermi level in the static crystal's bands, which is crude at 10²¹ per cm³. Phonon drag and polarons are left out, and whether the crystal can be so doped or so heated isn't calculated.", "The remaining notes are on the crystal's structure and ground state.", "The gap in r²SCAN is typically 20 to 30% too narrow, by our tests."], "structure": {"cell": {"a": 8.147, "b": 16.047, "c": 3.628, "beta": 101.4}, "sites": [["Ca", "4b", 0, 0.1144, 0], ["Ca", "4b", 0.1287, 0.3186, 0.3381], ["La", "2a", 0.3532, 0, 0.6652], ["B", "2a", 0.7412, 0, 0.3764], ["B", "4b", 0.3128, 0.1958, 0.7578], ["O", "2a", 0.1734, 0, 0.0818], ["O", "2a", 0.5683, 0, 0.279], ["O", "4b", 0.1601, 0.1687, 0.5588], ["O", "4b", 0.322, 0.2707, 0.9453], ["O", "4b", 0.326, 0.4252, 0.4247], ["O", "4b", 0.4554, 0.1485, 0.7631]], "relaxed_in": "r²SCAN", "starting_structure": "a measured one from the Crystallography Open Database"}, "values": {"net_doping_per_cm3": [1e+18, 1e+19, 1e+20, 1e+21], "seebeck_coefficient_microvolt_per_K": {"300 K": [606, 409, 218, 70], "600 K": [697, 499, 302, 120], "900 K": [750, 552, 354, 163]}, "seebeck_coefficient_with_scattering_by_density_of_states_microvolt_per_K": {"300 K": [550, 353, 163, 10], "600 K": [636, 438, 242, 56], "900 K": [693, 494, 297, 103]}, "seebeck_coefficient_by_axis_microvolt_per_K": {"best conducting": {"300 K": [606, 409, 221, 75], "600 K": [700, 502, 306, 123], "900 K": [752, 554, 356, 164]}, "second": {"300 K": [609, 411, 218, 69], "600 K": [695, 497, 300, 116], "900 K": [744, 546, 348, 155]}, "third": {"300 K": [598, 400, 208, 54], "600 K": [690, 492, 296, 121], "900 K": [762, 564, 368, 186]}}, "conductivity_over_relaxation_time_1e18_per_ohm_m_s": {"300 K": [0.012, 0.12, 1.1, 8.4], "600 K": [0.0079, 0.079, 0.76, 5.7], "900 K": [0.0048, 0.048, 0.47, 3.8]}, "conductivity_over_relaxation_time_by_axis_1e18_per_ohm_m_s": {"best conducting": {"300 K": [0.015, 0.15, 1.5, 11], "600 K": [0.01, 0.1, 1.0, 7.8], "900 K": [0.0065, 0.065, 0.64, 5.2]}, "second": {"300 K": [0.015, 0.15, 1.5, 11], "600 K": [0.01, 0.1, 0.98, 7.3], "900 K": [0.0061, 0.061, 0.6, 4.8]}, "third": {"300 K": [0.0049, 0.048, 0.46, 2.9], "600 K": [0.003, 0.03, 0.29, 2.0], "900 K": [0.0019, 0.019, 0.18, 1.5]}}, "fermi_level_below_the_valence_band_top_eV": {"300 K": [-0.12, -0.06, 0.01, 0.12], "600 K": [-0.31, -0.19, -0.06, 0.08], "900 K": [-0.53, -0.35, -0.17, 0.02]}, "conductivity_mass_in_electron_masses": {"300 K": [2.4, 2.4, 2.5, 3.3], "600 K": [3.6, 3.6, 3.7, 4.9], "900 K": [5.8, 5.8, 6.0, 7.4]}, "seebeck_mass_in_electron_masses": {"300 K": [2.4, 2.4, 2.4, 2.4], "600 K": [2.4, 2.4, 2.4, 2.3], "900 K": [2.4, 2.4, 2.4, 2.3]}, "highest_power_factor_over_relaxation_time_1e10_W_per_m_K2_s": {"300 K": 6.1, "600 K": 9.9, "900 K": 11}, "doping_at_that_power_factor_per_cm3": {"300 K": 3e+20, "600 K": 4e+20, "900 K": 7e+20}, "seebeck_coefficient_at_that_power_factor_microvolt_per_K": {"300 K": 147, "600 K": 181, "900 K": 191}, "gap_of_these_bands_eV": 4.95}, "ground_state": {"method": "r²SCAN", "program": "dft", "energy_above_hull_meV_per_atom": 1, "magnetic_order": "none"}, "notes_on_the_results": {"notes": ["The bands have a gap of 4.95 eV, against a gap of 4.95 eV without spin–orbit coupling. r²SCAN puts empty f bands too low and filled ones too high, so these results would be unreliable if the narrow f bands of La lay near a band edge, which this calculation doesn't tell.", "Within 0.3 eV of their top, the valence bands have maxima at Γ (one valley), at a point near k = (0.3, 0, 0.46) (2 valleys, with one spin, 0.28 eV lower) and at the zone-boundary point k = (0, 0, 0.5) (one valley, with one spin, 0.29 eV lower). Here k is in the reciprocal axes of the conventional cell. Valleys with a barrier of under 15 meV between them count as one. Where the coupling parts the spins, a valley that is named for a point may lie beside it. Where two bands cross, the interpolation can make the crossing look like a valley.", "The sums count the calculated bands' states within 1.2 eV of the band edges, with BoltzTraP2's limit on the Fermi function's argument (fd._FD_XMAX) set to 60. For the second set, our script finds the mean squared velocity at each energy in bins of 0.005 meV, on up to eight randomly shifted k-meshes.", "BoltzTraP2 interpolated the bands from 404 k-points that symmetry leaves distinct, and misses further points near the edges by about 1 meV. The crystal's lattice planes lie up to 8.0 Å apart, so each k-point near a band edge was put on a line of 16 across the zone, at right angles to those planes. As a check, the sums were repeated with lines of half as many, and with a Fourier series that is smoother from one line to the next, each time with other random shifts. That changes the given tables of Seebeck coefficients and conductivities by 1% or less, with a coefficient's size taken as at least 86 μV/K and at most 500."]}, "run_times": {"this_property": ["r²SCAN+SOC single point with band energies, 5 runs (18 atoms, 48 k-points): from 25 s (bands at 5 k-points) to 3.8 min (bands at 146 k-points) on 16 vCPUs, summing to 8.8 min.", "BoltzTraP2, band interpolation and Boltzmann transport, 3 runs (18 atoms, 32 bands): from 69 s to 1.9 min (both of those: 404 irreducible k-points) on 4 vCPUs (Intel Xeon), summing to 4.7 min.", "BoltzTraP2, band interpolation and search for valleys (18 atoms, 32 bands, 118 irreducible k-points): 4 s on 4 vCPUs (AMD EPYC).", "Together these used 2.7 vCPU-hours."]}}